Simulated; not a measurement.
{"formula": "SbP5", "space_group": "P2_1/m", "property": "relaxed structure and formation energy", "method": {"name": "r²SCAN", "program": "dft", "known_error": "On compounds other than oxides and halides in our tests, it missed measured formation enthalpies by 0.06 eV per atom and volumes by 1.6% on average. Its competing phases and elements may have used any of our builds. Put on one zero, their energies agreed within 0.13 meV per atom in nine of ten, but about one magnetic run in fifty ended in another state."}, "notes": ["The hull is built from a list of measured and predicted phases of these elements, in the same method. Most of those were relaxed by a learned potential and then loosely by DFT, which in a few left the potential's cell as it was.", "The states at the Fermi level are averaged over about 0.1 eV.", "A label such as P1 counts that element's sites, in the structure's order.", "Our list of phases has no other structure of this formula, so none was compared."], "values": {"formation_energy_eV_per_atom": 0.094, "energy_above_hull_meV_per_atom": 110, "cohesive_energy_eV_per_atom": 3.15, "band_gap_eV": 0.0, "states_at_fermi_level_per_eV_per_atom": 0.1, "unenhanced_sommerfeld_coefficient_mJ_per_K2_per_mol_of_atoms": 0.24, "density_g_per_cm3": 3.55, "volume_Å3_per_atom": 21.57, "magnetic_order": "none", "formation_energy_with_spin_orbit_eV_per_atom": 0.096, "band_gap_with_spin_orbit_eV": 0.0, "states_at_fermi_level_with_spin_orbit_per_eV_per_atom": 0.1, "dimensions_of_bonding": 3, "is_polar": false, "nearest_neighbours_Å": {"P–P": 2.19, "Sb–P": 2.64}, "neighbours": {"Sb": "5 P (1 at 2.64, 2 at 2.78 and 2 at 3.08 Å) [2 more P at 3.40 Å]", "P1": "2 P at 2.20 Å (90° apart) and 1 Sb at 2.64 Å", "P2": "2 P at 2.19 Å (104° apart) and 2 Sb at 2.78 and 3.08 Å", "P3": "3 P (1 at 2.19, 1 at 2.20 and 1 at 2.21 Å)"}, "lowest_mixture_of_other_formulas": [{"formula": "P", "space_group": "P2/c", "share_of_atoms": 0.833, "formation_energy_eV_per_atom": -0.02, "lies_below_the_elements_reference": true}, {"formula": "Sb", "share_of_atoms": 0.167}], "energy_above_that_mixture_meV_per_atom": 110}, "structure": {"cell": {"a": 4.856, "b": 9.534, "c": 5.757, "beta": 103.82}, "sites": [["Sb", "2e", -0.0358, 0.25, 0.4714], ["P", "2e", 0.2993, 0.25, 0.907], ["P", "4f", 0.2886, 0.515, 0.3835], ["P", "4f", 0.3707, 0.587, 0.0443]], "relaxed_in": "r²SCAN", "before_relaxation": {"source": "a calculated one from the Open Quantum Materials Database", "space_group": "P2_1/m", "cell": {"a": 4.917, "b": 9.54, "c": 5.581, "beta": 102.29}, "sites": [["Sb", "2e", 0.0243, 0.25, 0.439], ["P", "2e", 0.3225, 0.25, 0.9012], ["P", "4f", 0.2873, 0.5161, 0.3997], ["P", "4f", 0.3567, 0.5831, 0.0387]]}}, "notes_on_the_results": {"notes": ["DFT reaches this structure both by itself and after a learned potential has taken the relaxation's first steps. No distortion of lower symmetry was looked for, except any that an order of spins or orbitals brings, so the crystal may be unstable against one.", "The values with spin–orbit coupling rest on a further run, with no atom moved. All the others leave it out. The coupling's change in the states at the Fermi level is only rough, above all near a band's edge, since its tetrahedra aren't corrected for the bands' curvature.", "Through its 5 P, Sb shares edges with 2 Sb.", "The formation energy is relative to rhombohedral Sb and black P (measured enthalpies usually start from red P or else from white P, which lies higher).", "No moments survive from a start with parallel spins.", "It has no gap, as the valence and conduction bands overlap, by at least 0.45 eV.", "With spin–orbit coupling it has no gap, as the valence and conduction bands overlap by at least 0.45 eV. Without it there is none, as they overlap by at least 0.45 eV. The two overlaps come from different k-points, so a change in them needn't all be the coupling's."]}, "run_times": {"relaxation_and_ground_state": ["The learned potential PET-MAD, first guess at the structure, which DFT may not use (12 atoms): 21 s on 4 vCPUs (Intel Xeon).", "r²SCAN single point, 3 runs (12 atoms): from 13 s to 16 s (both of those: 40 k-points, spin-polarised) on 4 vCPUs (Intel Xeon), summing to 44 s.", "r²SCAN single point, 2 runs (12 atoms): 7 s (120 k-points, spin-polarised, light settings) and 12 s (336 k-points) on 16 vCPUs (Intel Xeon).", "r²SCAN relaxation, 2 runs (12 atoms): 10 s (60 k-points, 10 steps) and 24 s (144 k-points, 15 steps) on 16 vCPUs (Intel Xeon).", "r²SCAN single point with band energies, 3 runs (12 atoms, 180 k-points): from 9 s (bands at 10 k-points) to 16 s (bands at 270 k-points) on 16 vCPUs (Intel Xeon), summing to 35 s.", "r²SCAN single point with density of states (12 atoms, 90 k-points, 720-point k-mesh for the density of states): 17 s on 16 vCPUs (Intel Xeon).", "r²SCAN+SOC single point with density of states (12 atoms, 90 k-points, 720-point k-mesh for the density of states): 22 s on 16 vCPUs (Intel Xeon).", "r²SCAN+SOC single point with band energies (12 atoms, 90 k-points, bands at 15 k-points): 16 s on 16 vCPUs (Intel Xeon).", "Together these used 42 vCPU-minutes."]}}